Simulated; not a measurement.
{"formula": "GdLuO3", "space_group": "Pnma", "property": "surface energy and band edges", "of": {"face": "(1 0 0)", "termination": "2 O, with GdO at 0.76 Å beneath it as cut"}, "method": {"name": "r²SCAN on a slab, with HSE06 for the band edges that are marked so", "program": "dft", "known_error": "Magnets with a gap are untested, and on ten faces of other crystals ionisation energies were on average 0.8 eV too low in r²SCAN and 0.4 eV off in HSE06, and up to 1.7 and 1.1 too low."}, "notes": ["The slab was started in the crystal's magnetic order, and no other was tried at the face.", "The band edges are the crystal's own, and leave out the face's states in the gap.", "The moments are sizes, for each element's outermost atoms, however deep those lie. Each is within a sphere whose radius is about 0.4 of its atom's shortest bond, so a change in that bond at the face changes the value by that alone.", "The cut breaks 12.9 Gd–O (2.39 to 2.66 Å) and 8.6 Lu–O (2.20 Å) bonds per nm², for the two new faces together.", "The slab's atoms weren't shaken in DFT, so any distortion that orders the orbitals at the face may have been missed. In our tests with a U on six faces whose ions have a choice of orbitals, shaking lowered two surface energies, by 12 and 23%.", "The slab is bare and stoichiometric. A learned potential (PET-OMat, with Tb for Gd) chose its cut and starting positions, from which r²SCAN relaxed it, with its middle held. A reconstruction may have been missed.", "The remaining notes are on the crystal's structure and ground state.", "The gap in r²SCAN is typically 20 to 30% too narrow, by our tests.", "r²SCAN can choose the wrong magnetic order, or give one to a crystal that really has none."], "caution": "The crystal's structure or ground state is in some doubt; see the notes after the results.", "values": {"surface_energy_J_per_m2": 1.31, "ionisation_energy_eV": 5.64, "electron_affinity_eV": 1.33, "ionisation_energy_hse06_eV": 6.5, "electron_affinity_hse06_eV": 0.42, "gap_at_face_eV": 3.2, "filled_surface_states_above_valence_top_eV": 0.12, "empty_surface_states_below_conduction_bottom_eV": 0.99, "tensile_surface_stress_averaged_over_directions_N_per_m": 0.8, "outer_atoms_move_out_from_slab_middle_A": {"O": -0.36}, "moment_within_spheres_of_topmost_atoms_μB": {"Gd": 6.81}, "their_moment_within_spheres_in_the_crystal_μB": {"Gd": 6.85}}, "structure": {"cell": {"a": 5.905, "b": 8.263, "c": 5.632}, "sites": [["Gd", "4c", 0.0563, 0.25, 0.4805], ["Lu", "4a", 0, 0, 0], ["O", "4c", 0.4319, 0.25, 0.6406], ["O", "8d", 0.191, 0.5742, 0.6874]], "relaxed_in": "r²SCAN", "starting_structure": "a calculated one from the Materials Project", "slab": {"atoms": 60, "thickness_A": 17.7, "surface_cell": {"a": 5.63, "b": 8.26, "gamma": 90.0}}}, "ground_state": {"method": "r²SCAN", "program": "dft", "energy_above_hull_meV_per_atom": 46, "magnetic_order": "antiferromagnetic"}, "notes_on_the_results": {"notes": ["The remaining notes are on the crystal's structure and ground state.", "Another structure of this formula, one built by analogy with a form of GdErO₃, in space group C2, lies 35 meV per atom below the crystal."]}, "run_times": {"this_property": ["The learned potential PET-OMat, first guess at the structure, which DFT may not use (20 atoms): 11 s on 4 vCPUs (AMD EPYC).", "The learned potential PET-OMat, screening and relaxations of candidate slabs, 6 runs: from 81 s (at most 96 atoms, 1 face) to 8.3 min (at most 96 atoms, 12 faces) on 16 vCPUs (AMD EPYC), summing to 24 min.", "r²SCAN relaxation in a fixed cell (40 atoms, 6 k-points, spin-polarised, cell with vacuum, 5 steps): 42 s on 16 vCPUs (AMD EPYC).", "r²SCAN relaxation in a fixed cell (80 atoms, 4 k-points, spin-polarised, cell with vacuum, 8 steps): 8 s on one H100 GPU.", "r²SCAN single point, 2 runs (spin-polarised): 44 s (20 atoms, 60 k-points) and 3.6 min (40 atoms, 12 k-points, cell with vacuum) on 4 vCPUs (Intel Xeon).", "r²SCAN single point (80 atoms, 4 k-points, spin-polarised, cell with vacuum): 5 s on one H100 GPU.", "r²SCAN single point (40 atoms, 20 k-points, spin-polarised): 21 s on 16 vCPUs (AMD EPYC).", "r²SCAN relaxation in a fixed cell, 4 runs (spin-polarised, cell with vacuum): from 80 s (60 atoms, 6 k-points, 8 steps) to 4.8 min (120 atoms, 4 k-points, 9 steps) on 16 vCPUs (AMD EPYC), summing to 11 min.", "r²SCAN single point, 9 runs (spin-polarised): from 41 s (60 atoms, 6 k-points, cell with vacuum) to 25 min (60 atoms, 100 k-points, cell with vacuum) on 16 vCPUs (AMD EPYC), summing to 39 min.", "r²SCAN single point, 3 runs (spin-polarised): from 47 s (20 atoms, 40 k-points) to 2.0 min (40 atoms, 6 k-points, cell with vacuum) on 4 vCPUs, summing to 3.8 min.", "r²SCAN single point with band energies, 3 runs (spin-polarised, cell with vacuum): from 2.8 min (60 atoms, 12 k-points, bands at 22 k-points) to 7.4 min (100 atoms, 8 k-points, bands at 18 k-points) on 16 vCPUs (AMD EPYC), summing to 15 min.", "r²SCAN single point with band energies, 2 runs (20 atoms, bands at 1 k-point, spin-polarised): 21 s (24 k-points) and 28 s (36 k-points) on 4 vCPUs (AMD EPYC).", "HSE06 single point with band energies (20 atoms, 24 k-points, bands at 1 k-point, spin-polarised): 61 s on 16 vCPUs (AMD EPYC).", "HSE06 single point, 3 runs (spin-polarised, cell with vacuum): from 2.1 min (40 atoms, 6 k-points) to 9.8 min (80 atoms, 4 k-points) on 16 vCPUs (AMD EPYC), summing to 18 min.", "Together these used 30 vCPU-hours and 13 s of an H100.", "These runs were for 4 cuts of its faces together."]}}